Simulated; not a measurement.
{"formula": "Np(HF2)F4", "space_group": "C2/m", "property": "band gap", "method": {"name": "HSE06, without phonons or spin–orbit coupling", "program": "dft", "known_error": "We have no test on such magnets, and in our tests on four magnetic dioxides of actinides HSE06 missed the measured gap by 0.3 eV on average."}, "notes": ["The least direct gap is taken within one spin.", "Spin–orbit coupling, which is left out, splits a partly filled f shell, and may change this gap markedly.", "Coordinates of k are in the reciprocal axes of the conventional cell.", "The remaining notes are on the crystal's structure and ground state.", "A partly filled 5f shell has several states in r²SCAN, and a calculation can end in one that is up to 0.1 eV per atom above the lowest, with another gap and another ranking of the magnetic orders.", "The ground state's moments on neptunium are the spins alone, without the orbital moments that spin–orbit coupling brings. The real moments on neptunium, and their order, may be quite different, or they may vanish.", "r²SCAN puts the filled 5f levels of neptunium too high and the empty ones too low, so the real gap may be much wider than r²SCAN's, as it was by 1.5 to 2 eV in our tests of three dioxides.", "r²SCAN+rVV10 can choose the wrong magnetic order, or give one to a crystal that really has none."], "caution": "The crystal's structure or ground state is in some doubt; see the notes after the results.", "values": {"band_gap_eV": 3.7, "gap_type": "indirect", "valence_top_at": "zone-boundary point k = (0.5, 0.5, −0.5)", "conduction_bottom_at": "Γ", "least_direct_gap_eV": 3.74, "least_direct_gap_at": "zone-boundary point k = (0.5, 0.5, −0.5)", "band_gap_with_spin_orbit_eV": null}, "structure": {"cell": {"a": 5.121, "b": 8.593, "c": 4.85, "beta": 97.55}, "sites": [["Np", "2a", 0, 0, 0], ["H", "2d", 0, 0.5, 0.5], ["F", "4i", 0.3818, 0, 0.2849], ["F", "8j", 0.1397, 0.1651, 0.7668]], "relaxed_in": "r²SCAN+rVV10", "starting_structure": "a calculated one from the Alexandria database"}, "ground_state": {"method": "r²SCAN+rVV10", "program": "dft", "energy_above_hull_meV_per_atom": 44, "band_gap_eV": 1.4, "band_gap_with_spin_orbit_eV": 1.33, "magnetic_order": "ferromagnetic", "kind_of_order_is_decided_in_this_method": false}, "notes_on_the_results": {"notes": ["Both edges belong to the majority spin.", "HSE06 with spin–orbit coupling isn't set up here for magnets. The change that the coupling makes in r²SCAN+rVV10 would leave a gap of 3.62 eV, but what it does to this partly filled shell there needn't hold in HSE06.", "The remaining notes are on the crystal's structure and ground state.", "The magnetic order is undecided, since the lowest states are too close to rank with confidence."]}, "run_times": {"this_property": ["HSE06 single point with band energies, 2 runs (8 atoms, 64 k-points, bands at 1 k-point, spin-polarised): 50 to 56 s each on 16 vCPUs (Intel Xeon).", "PBEsol+U single point, 2 runs (8 atoms, 3×3×3 k-mesh, spin-polarised): 5 to 8 s each on 4 vCPUs (Intel Xeon).", "PBEsol+U search for the lowest filling of the orbitals (8 atoms, 3×3×3 k-mesh, spin-polarised, light settings): 18 s on 4 vCPUs (Intel Xeon).", "Together these used 30 vCPU-minutes."]}}